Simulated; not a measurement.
{"formula": "Ag(NO3)2", "space_group": "C2/c", "property": "effective masses", "method": {"name": "r²SCAN+rVV10 without spin–orbit coupling or phonons, as the bare bands' conductivity masses, averaged over each edge's carriers at 300 K", "program": "The DFT code and BoltzTraP2 26.3.1", "known_error": "We have no test on magnets, whose masses depend strongly on the functional."}, "notes": ["A carrier's mass is the harmonic mean over directions.", "The distance to the next band is the least at one k-point, among the states within 0.1 eV of the edge.", "The moments are held in their order, which a real crystal may have lost at 300 K. Another order, even of nearly the same energy, can halve or double a heavy mass.", "The remaining notes are on the crystal's structure and ground state.", "A non-collinear magnetic order, of which none was calculated, may be lower.", "Without a U, the gap in r²SCAN+rVV10 of a compound with moments on an open d shell can be several times too narrow.", "r²SCAN+rVV10 can choose the wrong magnetic order, or give one to a crystal that really has none."], "caution": "Some of these results are doubtful; see the notes after them.", "structure": {"cell": {"a": 8.279, "b": 9.443, "c": 7.256, "beta": 120.66}, "sites": [["Ag", "4e", 0, 0.0916, 0.25], ["N", "8f", 0.2396, 0.3442, 0.2069], ["O", "8f", 0.1246, 0.0755, 0.6604], ["O", "8f", 0.1449, 0.3715, 0.0185], ["O", "8f", 0.2212, 0.237, 0.2975]], "relaxed_in": "r²SCAN+rVV10", "starting_structure": "a calculated one from the Alexandria database"}, "values": {"electron_mass_mₑ": 1.7, "electron_masses_by_direction_mₑ": {"along b": 1.1, "at 8° from c": 1.4, "at 8° from the normal to the bc plane": 7.2}, "electron_density_of_states_mass_mₑ": 3.3, "effective_density_of_conduction_states_at_300_K_per_cm3": 1.5e+20, "distance_to_the_next_conduction_band_of_its_spin_eV": 0.05, "hole_mass_mₑ": 1.6, "hole_masses_by_direction_mₑ": {"at 5° from [10−1]": 1.0, "along b": 2.2, "at 3° from [101]": 2.7}, "hole_density_of_states_mass_mₑ": 1.9, "effective_density_of_valence_states_at_300_K_per_cm3": 6.5e+19, "distance_to_the_next_valence_band_of_its_spin_eV": 0.17}, "ground_state": {"method": "r²SCAN+rVV10", "program": "dft", "energy_above_hull_meV_per_atom": 52, "magnetic_order": "antiferromagnetic"}, "notes_on_the_results": {"notes": ["The gap of these bands, 0.28 eV, is well under HSE06's, 1.54, so their edges may be other states than the real ones, or have other shapes.", "The magnetic cell is twice as large as the crystal's primitive cell. That folds the bands, so the next band can be the same one, brought from another wavevector.", "The remaining notes are on the crystal's structure and ground state.", "The crystal's strongest bonds, judged by their lengths, formed layers before its relaxation, and now form a three-dimensional network.", "The crystal lies 52 meV per atom above another structure of this formula, one built by analogy with a form of PdN₂O₆, in space group P2_1/c."]}, "run_times": {"this_property": ["r²SCAN+rVV10 single point with band energies, 6 runs (36 atoms, 90 k-points, spin-polarised): from 31 s (bands at 44 k-points) to 1.8 min (bands at 320 k-points) on 16 vCPUs (AMD EPYC), summing to 7.1 min.", "BoltzTraP2, band interpolation and Boltzmann transport (36 atoms, 12 bands, 578 irreducible k-points): 28 s on 4 vCPUs (AMD EPYC).", "Together these used 1.9 vCPU-hours."]}}